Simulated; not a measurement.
{"formula": "Hf3Bi2Te2", "space_group": "C2/m", "property": "relaxed structure and formation energy", "method": {"name": "r²SCAN+rVV10", "program": "dft"}, "notes": ["A learned potential took the relaxation's first steps, and DFT finished it. No distortion of lower symmetry was looked for, except any that an order of spins or orbitals brings, so the crystal may be unstable against one.", "The values with spin–orbit coupling rest on a further run, with no atom moved. All the others leave it out.", "The hull is built from a list of measured and predicted phases of these elements, in the same method. Most of those were relaxed by a learned potential and then loosely by DFT, which in a few left the potential's cell as it was.", "In our tests the cohesive energies of 22 transition metals missed by 0.4 eV per atom on average, and a compound carries its elements' errors in proportion.", "Without spin–orbit coupling, which lowers free atoms of Tl, Pb, Bi and Po, the cohesive energy is too high.", "The states at the Fermi level are averaged over about 0.1 eV.", "A label such as Hf1 counts that element's sites, in the structure's order.", "The formation energy is relative to hcp Hf, rhombohedral Bi and trigonal Te.", "Our list of phases has no other structure of this formula, so none was compared.", "This is the lowest state found from eight collinear starts."], "values": {"formation_energy_eV_per_atom": -0.513, "energy_above_hull_meV_per_atom": 71, "cohesive_energy_eV_per_atom": 4.82, "band_gap_eV": 0.0, "states_at_fermi_level_per_eV_per_atom": 0.62, "unenhanced_sommerfeld_coefficient_mJ_per_K2_per_mol_of_atoms": 1.47, "density_g_per_cm3": 10.6, "volume_Å3_per_atom": 27.05, "magnetic_order": "none", "formation_energy_with_spin_orbit_eV_per_atom": -0.505, "band_gap_with_spin_orbit_eV": 0.0, "states_at_fermi_level_with_spin_orbit_per_eV_per_atom": 0.7, "dimensions_of_bonding": 3, "is_polar": false, "nearest_neighbours_Å": {"Hf–Te": 2.86, "Hf–Bi": 2.95}, "neighbours": {"Hf1": "2 Te at 2.86 Å and 4 Bi at 2.95 Å", "Hf2": "3 Te (2 at 2.89 and 1 at 3.09 Å), 3 Bi (2 at 2.96 and 1 at 3.04 Å) and 2 Hf at 3.39 Å", "Bi": "5 Hf (2 at 2.95, 2 at 2.96 and 1 at 3.04 Å)", "Te": "4 Hf (1 at 2.86, 2 at 2.89 and 1 at 3.09 Å)"}, "shortest_distances_of_other_pairs_Å": {"Bi–Bi": 3.97}, "lowest_mixture_of_other_formulas": [{"formula": "HfBi", "space_group": "Cmcm", "share_of_atoms": 0.571, "formation_energy_eV_per_atom": -0.286, "structure_is_from": "the Materials Project"}, {"formula": "HfTe2", "space_group": "P-3m1", "share_of_atoms": 0.429, "formation_energy_eV_per_atom": -0.981, "structure_is_from": "the Materials Project"}], "energy_above_that_mixture_meV_per_atom": 71}, "structure": {"cell": {"a": 13.956, "b": 3.972, "c": 7.07, "beta": 104.93}, "sites": [["Hf", "2a", 0, 0, 0], ["Hf", "4i", 0.2534, 0, 0.8074], ["Bi", "4i", 0.4055, 0, 0.203], ["Te", "4i", 0.1455, 0, 0.3675]], "relaxed_in": "r²SCAN+rVV10", "before_relaxation": {"source": "a calculated one from the Alexandria database", "space_group": "C2/m", "cell": {"a": 14.152, "b": 3.949, "c": 7.138, "beta": 105.67}, "sites": [["Hf", "2a", 0, 0, 0], ["Hf", "4i", 0.2555, 0, 0.812], ["Bi", "4i", 0.4077, 0, 0.2114], ["Te", "4i", 0.1465, 0, 0.3679]]}}, "notes_on_the_results": {"notes": ["Through its 2 Te, Hf1 shares corners with 6 Hf (Hf–Te–Hf 86 to 165°). Through its 3 Te, Hf2 shares edges with 2 Hf, and corners with 5 Hf (Hf–Te–Hf 86 to 165°). That count leaves out Bi."], "on_the_method": {"known_error": "On compounds with a large volume per atom in our tests, it missed measured formation enthalpies by 0.06 eV per atom and volumes by 1.7% on average. Its competing phases and elements may have used any of our builds. Put on one zero, their energies agreed within 0.13 meV per atom in nine of ten, but about one magnetic run in fifty ended in another state."}}, "run_times": {"relaxation_and_ground_state": ["The learned potential PET-MAD, first guess at the structure, which DFT may not use (7 atoms): 12 s on 4 vCPUs (Intel Xeon).", "r²SCAN+rVV10 single point, 3 runs (7 atoms): from 13 s (192 k-points, light settings) to 22 s (60 k-points, spin-polarised) on 4 vCPUs, summing to 49 s.", "r²SCAN+rVV10 single point, 13 runs: from 7 s (7 atoms, 160 k-points, spin-polarised, light settings) to 36 s (14 atoms, 96 k-points, spin-polarised, light settings) on 16 vCPUs, summing to 4.0 min.", "r²SCAN+rVV10 relaxation (7 atoms, 225 k-points, 7 steps): 17 s on 16 vCPUs (AMD EPYC).", "r²SCAN+rVV10 single point with band energies (7 atoms, 240 k-points, bands at 366 k-points): 12 s on 16 vCPUs (AMD EPYC).", "r²SCAN+rVV10 single point with density of states (7 atoms, 108 k-points, 864-point k-mesh for the density of states): 8 s on 16 vCPUs (AMD EPYC).", "r²SCAN+rVV10+SOC single point with density of states (7 atoms, 108 k-points, 864-point k-mesh for the density of states): 40 s on 16 vCPUs (AMD EPYC).", "Together these used 89 vCPU-minutes."]}}